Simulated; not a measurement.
{"formula": "Y2IrPt3Ge4", "space_group": "P-4m2", "property": "optical response and colour of a metal", "method": {"name": "r²SCAN", "program": "dft", "known_error": "In our tests on 21 metals, its reflectance near 633 nm missed the measured one by 4 percentage points in the median, but by 19 to 28 in copper, TiN and AuAl₂, and in an earlier test by 38 in VN."}, "notes": ["The spectrum is that of independent particles, without local fields or spin–orbit coupling. The free electrons' damping isn't calculated, but taken as 0.1 eV. The transitions between bands are smeared by 0.1 eV, and their lifetimes, which would smooth peaks and dips, are left out.", "A reflectance is a flat surface's at normal incidence, and the colour is that of its mirror reflection in daylight. They and ε are means over polarisations. The film is free-standing and has that mean ε, and the sunlight is AM1.5G. The sphere is far smaller than the wavelength, and a value for a range is a mean over photon energy.", "The lowest plasmon is taken as the first energy at which ε₁ rises through zero with an ε₂ under 2, or under 5 if that zero is sharp. The strongest peak of energy loss can lie far higher. Over 8 eV ε₁ often grazes zero, so the plasmon can be many eV wide, and another zero could have counted. Its energy hasn't been tested against measurement."], "values": {"unscreened_plasma_energy_of_free_electrons_eV": 4.52, "polarisation_of_plasmon_and_onset": "none, as they are those of the mean ε", "lowest_plasmon_eV": 17.32, "interband_onset_eV": null, "reflectance_percent": {"450 nm": 41, "550 nm": 47, "633 nm": 56, "650 nm": 57}, "permittivity_at_633_nm": {"ε1": -4.2, "ε2": 18}, "interband_ε2": {"0.5 eV": 33, "0.75 eV": 23, "1 eV": 21, "1.25 eV": 23, "1.5 eV": 21, "2 eV": 16, "3 eV": 12, "5 eV": 8.1}, "plasmonic_quality_−ε1/ε2_at_633_nm": 0.24, "colour_CIELAB": {"L*": 75, "a*": 3, "b*": 8, "C*": 8}, "sunlight_absorbed_by_an_opaque_piece_percent": 45, "daylight_through_a_10_nm_film_percent": 31, "width_of_hyperbolic_range_eV": 0.0, "absorption_of_a_small_sphere_in_water_um2_per_um3": {"400 to 700 nm": 18, "700 to 1350 nm": 6.0}, "mean_interband_ε2_from_800_to_2500_nm": 23}, "structure": {"cell": {"a": 4.107, "c": 10.723}, "sites": [["Y", "2g", 0, 0.5, 0.2425], ["Ir", "1a", 0, 0, 0], ["Pt", "1b", 0.5, 0.5, 0], ["Pt", "2g", 0, 0.5, 0.6393], ["Ge", "1c", 0.5, 0.5, 0.5], ["Ge", "1d", 0, 0, 0.5], ["Ge", "2g", 0, 0.5, 0.8649]], "relaxed_in": "r²SCAN", "starting_structure": "a calculated one from the Alexandria database"}, "ground_state": {"method": "r²SCAN", "program": "dft", "energy_above_hull_meV_per_atom": 14, "magnetic_order": "none"}, "notes_on_the_results": {"notes": ["The free electrons' plasma energy is 4.52 eV (4.5 across c and 4.6 along c). The mean ε₁ first rises through zero at 1.35 eV, but with an ε₂ of 22 that is too damped to count as a plasmon. The lowest zero that is sharp, or has little loss, is the plasmon at 17.32 eV.", "The mean ε₂ of the transitions between bands is already over 1 at 0.3 eV, the lowest energy that is looked at, so no onset is given. A clear window, in which it stays under 1 just above the plasmon, is looked for only where the plasmon lies under 5 eV.", "At 633 nm, depending on the polarisation, it reflects 59% across c and 50% along c, a contrast of 9 points.", "The absorption of a small sphere of it in water has no strong, clear peak between 0.5 and 5 eV, but rises to 49 μm² per μm³ by 5 eV. The sphere's plasmon needs ε₁ near −3.5 and a small ε₂.", "From 5.18 eV to 6.84 eV, ε₁ is negative for one polarisation and positive for another, and that is the widest of several such stretches. But to count as hyperbolic it has to be larger in size than ε₂ in both, and no such range is 0.05 eV wide. Within that stretch it comes nearest at 5.36 eV, where ε is 1.9 + 7.8i across c and −1.6 + 9.2i along c."]}, "run_times": {"this_property": ["r²SCAN single point with independent-particle optics (10 atoms, 324 k-points, 162-point k-mesh for the optics, 160 bands, k·p interpolation between the k-points): 2.2 min on 4 vCPUs (AMD EPYC)."]}}